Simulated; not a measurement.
{"formula": "PdF2", "space_group": "Pa-3", "property": "effective masses", "method": {"name": "r²SCAN without spin–orbit coupling or phonons, as the bare bands' conductivity masses, averaged over each edge's carriers at 300 K", "program": "The DFT code and BoltzTraP2 26.3.1", "known_error": "We have no test on magnets or on bands as narrow as its electrons', whose masses depend strongly on the functional, and whose real carriers often hop as small polarons."}, "notes": ["The distance to the next band is the least at one k-point, among the states within 0.1 eV of the edge.", "The masses are averaged over magnetic domains.", "The moments are held in their order, which a real crystal may have lost at 300 K. Another order, even of nearly the same energy, can halve or double a heavy mass.", "The remaining notes are on the crystal's structure and ground state.", "The measured crystal that matches it was made under high pressure, and may be only metastable at normal pressure.", "r²SCAN can choose the wrong magnetic order, or give one to a crystal that really has none."], "caution": "Some of these results are doubtful; see the notes after them.", "structure": {"cell": {"a": 5.331}, "sites": [["Pd", "4a", 0, 0, 0], ["F", "8c", 0.3432, 0.3432, 0.3432]], "relaxed_in": "r²SCAN", "starting_structure": "a measured one from the Crystallography Open Database"}, "values": {"electron_mass_mₑ": 3.0, "electron_density_of_states_mass_mₑ": 3.0, "effective_density_of_conduction_states_at_300_K_per_cm3": 1.3e+20, "conduction_bottom_at": "X", "distance_to_the_next_conduction_band_of_its_spin_eV": 0.13, "hole_mass_mₑ": 1.8, "hole_density_of_states_mass_mₑ": 1.9, "effective_density_of_valence_states_at_300_K_per_cm3": 6.7e+19, "valence_top_at": "Γ", "distance_to_the_next_valence_band_of_its_spin_eV": 0.41}, "ground_state": {"method": "r²SCAN", "program": "dft", "energy_above_hull_meV_per_atom": 0, "magnetic_order": "antiferromagnetic"}, "notes_on_the_results": {"notes": ["The gap of these bands, 1.22 eV, is well under HSE06's, 3.02, so their edges may be other states than the real ones, or have other shapes.", "The remaining notes are on the crystal's structure and ground state.", "In its magnetic order, a distortion strains the crystal by up to 1.8% and shifts atoms by up to 0.03 Å, which is averaged out in the structure that is given.", "Without a U, the gap in r²SCAN of a compound with moments on an open d shell can be several times too narrow."]}, "run_times": {"this_property": ["r²SCAN single point with band energies, 5 runs (12 atoms, 256 k-points, spin-polarised): from 15 s (bands at 105 k-points) to 25 s (bands at 320 k-points) on 16 vCPUs (AMD EPYC), summing to 1.8 min.", "BoltzTraP2, band interpolation and Boltzmann transport (12 atoms, 12 bands, 624 irreducible k-points): 12 s on 4 vCPUs (AMD EPYC).", "Together these used 30 vCPU-minutes."]}}